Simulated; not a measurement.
{"formula": "NaPbP3O9", "space_group": "P-1", "property": "refractive index and optical absorption", "method": {"name": "r²SCAN with spin–orbit coupling, by independent particles, with the shift that would give HSE06's gap without the coupling, and without excitons, local fields or phonons", "program": "dft", "known_error": "In our tests it missed 15 measured gaps of compounds of Tl, Pb or Bi by 0.4 eV on average, mostly too low, and eight refractive indices were 4% too high."}, "notes": ["Each transition is smeared by 0.1 eV, which limits how well an onset is placed.", "The remaining notes are on the crystal's structure and ground state.", "The gap in r²SCAN is typically 20 to 30% too narrow, by our tests.", "With spin–orbit coupling a gap in r²SCAN is usually too narrow, so it needn't be nearer the real one than the gap without."], "caution": "The crystal's structure or ground state is in some doubt; see the notes after the results.", "structure": {"cell": {"a": 6.812, "b": 7.197, "c": 7.795, "alpha": 84.21, "beta": 80.18, "gamma": 84.03}, "sites": [["Na", "2i", 0.0356, 0.1247, 0.1542], ["Pb", "2i", 0.485, 0.7649, 0.853], ["P", "2i", 0.1023, 0.6136, 0.2228], ["P", "2i", 0.2963, 0.8296, 0.4439], ["P", "2i", 0.3303, 0.2856, 0.7713], ["O", "2i", 0.132, 0.3579, 0.6963], ["O", "2i", 0.1465, 0.7592, 0.0733], ["O", "2i", 0.1553, 0.4118, 0.1977], ["O", "2i", 0.1942, 0.6594, 0.3884], ["O", "2i", 0.2445, 0.8313, 0.6373], ["O", "2i", 0.2606, 0.0031, 0.3289], ["O", "2i", 0.3024, 0.1129, 0.8947], ["O", "2i", 0.4176, 0.4373, 0.8439], ["O", "2i", 0.4678, 0.24, 0.5896]], "relaxed_in": "r²SCAN", "starting_structure": "a guess, made by putting other elements into another crystal's structure, and relaxing or resizing it with learned potentials"}, "values": {"refractive_index_at_long_wavelengths": 1.7, "electronic_permittivity": 2.89, "refractive_index_at_589_nm": 1.72, "refractive_index_at_589_nm_by_polarisation": {"at 51° from c": 1.7, "at 34° from a": 1.72, "at 44° from b": 1.74}, "birefringence_at_long_wavelengths": 0.04, "birefringence_at_589_nm": 0.041, "abbe_number": 45, "onset_of_direct_absorption_at_1_per_μm_eV": 5.66, "onset_above_band_gap_eV": 0.05, "onset_of_direct_absorption_at_10_per_μm_eV": 5.84, "direct_absorption_at_589_nm_per_μm": 0, "efficiency_of_an_ideal_solar_cell_0.5_μm_thick_by_direct_absorption_percent": 0.0}, "ground_state": {"method": "r²SCAN", "program": "dft", "energy_above_hull_meV_per_atom": 0, "magnetic_order": "none"}, "notes_on_the_results": {"notes": ["Every transition is moved up by 0.85 eV, which without the coupling would make the least direct gap 6.22 eV, as in HSE06. The coupling narrows r²SCAN's least direct gap by 0.56 eV, to 4.82 eV, which the shift makes 5.66 eV. It narrows r²SCAN's band gap by 0.54 eV, and the same change turns the 6.15 eV in HSE06 into 5.61 eV.", "The polarisations' onsets lie close together: their spread, from where one reaches 1 per μm to where all do, is 0.03 eV.", "Up to 13 eV, the mean ε₂, smoothed by 0.1 eV, has peaks of 2.3 at 6.1 eV, 2.7 at 7.6 eV, 2.1 at 8.4 eV and 3.0 at 11.5 eV.", "Without the coupling, by the same functional and shift, absorption would reach 1 per μm at 6.26 eV, which is 0.11 eV above its band gap of 6.15 eV; the spread between polarisations would be 0.58 eV; the index at 589 nm would be 1.71; the Abbe number would be 51.3; a film's efficiency would be 0.0%.", "The remaining notes are on the crystal's structure and ground state.", "Learned potentials relaxed some other structures of this formula and put them higher, and DFT didn't calculate them, so one may still be lower."]}, "run_times": {"this_property": ["r²SCAN single point (28 atoms, 36 k-points): 7 s on 16 vCPUs (AMD EPYC).", "HSE06 single point with band energies (28 atoms, 18 k-points, bands at 6 k-points): 29 s on 16 vCPUs (Intel Xeon).", "r²SCAN+SOC single point with band energies (28 atoms, 36 k-points, with a search for the band edges over many further k-points): 32 s on 16 vCPUs (Intel Xeon).", "r²SCAN+SOC single point with independent-particle optics (28 atoms, 48 k-points, 384-point k-mesh for the optics, 348 bands): 13 min on 16 vCPUs (Intel Xeon).", "r²SCAN single point with independent-particle optics, 2 runs (28 atoms, 48 k-points, 174 bands): 43 s (k·p interpolation between the k-points) and 88 s (384-point k-mesh for the optics) on 16 vCPUs.", "Together these used 4.5 vCPU-hours."]}}